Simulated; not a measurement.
{"formula": "HfAu3", "space_group": "Pmmn", "property": "relaxed structure and ground state", "method": {"name": "r²SCAN+D4", "program": "dft", "in_general": "The crystal is relaxed with density functional theory in a plane-wave PAW code, using r²SCAN+D4, with spin. That is r²SCAN, a meta-GGA functional, with the D4 correction for dispersion forces. DFT starts from a learned potential's guess (PET-MAD or PET-OMat) where that lies near the starting structure, and from the starting structure too where the guess goes far. A few collinear magnetic orders are tried wherever a moment survives, and the relaxation keeps the starting symmetry unless such an order lowers it. All this is at 0 K, for perfectly ordered crystals, without zero-point energy, spin–orbit coupling or a Hubbard U. D4 adds an attraction between pairs of atoms, whose strength goes by their elements, their numbers of neighbours and their estimated charges, and a term for triples. For many elements the pairs' strength can change abruptly with the number of neighbours, which put steps of up to 40 meV per atom in the energies of their measured crystals as we scaled the cells. Such steps turned up with Be, Na, Mg, K, Ca, Cr, Mn, Fe, Co, Ni, Rb, Sr, Tc, Ru, Pd, In, Sn, Cs, Ba, Eu, Re, Os, Tl and Pb, though seldom with some of them. Smaller ones, of up to about 7 meV per atom, also turned up with some of the other elements, most often Mo and W."}, "structure": {"origin_choice": 2, "cell": {"a": 4.811, "b": 6.037, "c": 4.905}, "sites": [["Hf", "2a", 0.25, 0.25, 0.1606], ["Au", "2b", 0.25, 0.75, 0.1563], ["Au", "4e", 0.25, 0.5022, 0.6635]], "relaxed_in": "r²SCAN+D4", "starting_structure": "a calculated one from the Materials Project", "before_relaxation": {"space_group": "Pmmn", "origin_choice": 2, "cell": {"a": 4.835, "b": 6.029, "c": 4.912}, "sites": [["Hf", "2a", 0.25, 0.25, 0.1597], ["Au", "2b", 0.25, 0.75, 0.1541], ["Au", "4e", 0.25, 0.5019, 0.6632]]}}, "values": {"volume_Å3_per_atom": 17.81, "density_g_per_cm3": 17.93, "formation_energy_eV_per_atom": -0.504, "band_gap_eV": 0.0, "magnetic_order": "none"}, "notes_on_the_results": {"notes": ["Relaxed HfAu₃: space group Pmmn, 8 atoms in the primitive cell, 17.81 Å³ per atom, 17.93 g/cm³", "Neighbours: Hf has 12 Au at 2.86 to 3.02 Å [anticuboctahedron]. Au1 has 8 Au (2 at 2.84, 2 at 2.90 and 4 at 2.98 Å) and 4 Hf (2 at 2.86 and 2 at 3.02 Å) [anticuboctahedron]. Au2 has 8 Au at 2.84 to 3.04 Å and 4 Hf (1 at 2.87, 1 at 2.90 and 2 at 2.96 Å) [anticuboctahedron].", "Formation energy: −0.504 eV per atom, from hcp Hf (space group P6_3/mmc) and fcc Au (space group Fm-3m).", "Magnetism: no moments. No lower state came from starting with parallel or opposed spins.", "Band gap (r²SCAN+D4): none, so it is a metal. The density of states at the Fermi level, averaged over about 0.1 eV, is 0.41 per eV per atom."]}, "run_times": {"this_calculation": ["r²SCAN+D4 single point, 10 runs (8 atoms): from 9 s (72 k-points, spin-polarised) to 19 s (200 k-points, spin-polarised, light settings) on 4 vCPUs (AMD EPYC), summing to 2.1 min.", "r²SCAN+D4 single point, 4 runs (16 atoms, spin-polarised, light settings): from 16 s to 31 s (both of those: 108 k-points) on 16 vCPUs, summing to 80 s.", "r²SCAN+D4 relaxation (8 atoms, 240 k-points, 5 steps): 21 s on 16 vCPUs (Intel Xeon).", "r²SCAN+D4 single point with band energies (8 atoms, 300 k-points, bands at 264 k-points): 7 s on 16 vCPUs (AMD EPYC).", "Together these used 37 vCPU-minutes."]}}